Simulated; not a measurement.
{"formula": "SrHoInCl6", "space_group": "P-31c", "property": "band gap", "method": {"name": "HSE06, without phonons or spin–orbit coupling", "program": "our DFT code"}, "notes": ["Real 4f levels can lie within the gap, and absorb light below it.", "The gap with spin–orbit coupling isn't calculated, since our PAW files with 4f electrons in the core are only scalar-relativistic.", "Spin–orbit coupling, which is left out, may narrow this gap.", "The remaining notes are on the crystal's structure and ground state.", "Ho is calculated as trivalent, with its 4f electrons held in the core, so their moment and levels are left out. Its PAW file is pslibrary's, regenerated with an added f projector that was set by agreement with VASP."], "structure": {"cell": {"a": 7.285, "c": 12.505}, "sites": [["Sr", "2c", "1/3", "2/3", 0.25], ["Ho", "2d", "2/3", "1/3", 0.25], ["In", "2b", 0, 0, 0], ["Cl", "12i", 0.027, 0.3826, 0.6301]], "relaxed_in": "r²SCAN+rVV10", "starting_structure": "a calculated one from the Alexandria database"}, "values": {"band_gap_eV": 4.51, "gap_type": "indirect", "valence_top_at": "Γ", "conduction_bottom_at": "M", "least_direct_gap_eV": 4.55, "least_direct_gap_at": "Γ", "band_gap_with_spin_orbit_eV": null}, "ground_state": {"method": "r²SCAN+rVV10", "program": "our DFT code", "energy_above_hull_meV_per_atom": 59, "band_gap_eV": 3.85, "magnetic_order_without_4f_moments": "none"}, "notes_on_the_results": {"on_the_method": {"known_error": "In our tests on ten ionic halides to which it gave 4 to 6 eV, HSE06 was 1.1 to 2.6 eV narrower than the measured band gap."}}, "run_times": {"this_property": ["Our DFT code, HSE06 single point with band energies (18 atoms, 12 k-points, bands at 3 k-points): 3.6 min on 16 vCPUs (Intel Xeon)."]}}